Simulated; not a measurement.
{"formula": "ScRu4Sn3", "space_group": "I4/mmm", "property": "relaxed structure and formation energy", "method": {"name": "r²SCAN", "program": "dft", "known_error": "On alloys and other crystals with few anions or none in our tests, it missed measured formation enthalpies by 0.05 eV per atom and volumes by 1.5% on average. Its competing phases and elements may have used one too. Put on one zero, their energies agreed within 0.13 meV per atom in nine of ten, but about one magnetic run in fifty ended in another state."}, "notes": ["A learned potential took the relaxation's first steps, and DFT finished it. No distortion of lower symmetry was looked for, except any that an order of spins or orbitals brings, so the crystal may be unstable against one.", "The values with spin–orbit coupling rest on a further run, with no atom moved. All the others leave it out.", "The hull is built from a list of measured and predicted phases of these elements, in the same method. Most of those were relaxed by a learned potential and then loosely by DFT, which in a few left the potential's cell as it was.", "In our tests the cohesive energies of 22 transition metals missed by 0.4 eV per atom on average, and a compound carries its elements' errors in proportion.", "The states at the Fermi level are averaged over about 0.1 eV.", "A label such as Sn1 counts that element's sites, in the structure's order.", "Our list of phases has no other structure of this formula, so none was compared.", "r²SCAN puts grey tin, the reference for Sn, about 0.1 eV per atom too far below white tin, the metal (against the real difference in Mehl et al., arXiv:2010.07168). So a metal's formation energy can be about 0.1 eV too high for each Sn atom, as our fit to measured intermetallics also finds, with a wide scatter. That changes its energy above the hull only where elemental Sn is a competing phase."], "structure": {"cell": {"a": 4.514, "c": 12.753}, "sites": [["Sc", "2a", 0, 0, 0], ["Ru", "8g", 0, 0.5, 0.1287], ["Sn", "2b", 0, 0, 0.5], ["Sn", "4e", 0, 0, 0.2469]], "relaxed_in": "r²SCAN", "before_relaxation": {"source": "a calculated one from the Alexandria database", "space_group": "I4/mmm", "cell": {"a": 4.55, "c": 12.842}, "sites": [["Sc", "2a", 0, 0, 0], ["Ru", "8g", 0, 0.5, 0.1285], ["Sn", "2b", 0, 0, 0.5], ["Sn", "4e", 0, 0, 0.2468]]}}, "values": {"formation_energy_eV_per_atom": -0.379, "energy_above_hull_meV_per_atom": 0, "cohesive_energy_eV_per_atom": 5.25, "band_gap_eV": 0.0, "states_at_fermi_level_per_eV_per_atom": 0.18, "unenhanced_sommerfeld_coefficient_mJ_per_K2_per_mol_of_atoms": 0.43, "density_g_per_cm3": 10.29, "volume_Å3_per_atom": 16.24, "magnetic_order": "none", "formation_energy_with_spin_orbit_eV_per_atom": -0.375, "band_gap_with_spin_orbit_eV": 0.0, "states_at_fermi_level_with_spin_orbit_per_eV_per_atom": 0.18, "dimensions_of_bonding": 3, "is_polar": false, "nearest_neighbours_Å": {"Ru–Sn": 2.71, "Sc–Ru": 2.79}, "neighbours": {"Sc": "8 Ru at 2.79 Å and 6 Sn (2 at 3.15 and 4 at 3.19 Å)", "Ru": "6 Sn (2 at 2.71, 2 at 2.76 and 2 at 2.79 Å), 2 Sc at 2.79 Å and 6 Ru (1 at 3.09, 4 at 3.19 and 1 at 3.28 Å)", "Sn1": "8 Ru at 2.79 Å, 4 Sc at 3.19 Å and 2 Sn at 3.23 Å", "Sn2": "8 Ru (4 at 2.71 and 4 at 2.76 Å), 1 Sc at 3.15 Å and 5 Sn (4 at 3.19 and 1 at 3.23 Å)"}, "lowest_mixture_of_other_formulas": [{"formula": "ScRu3Sn2", "space_group": "P-3m1", "share_of_atoms": 0.75, "formation_energy_eV_per_atom": -0.445, "structure_is_by_analogy": true}, {"formula": "Ru2Sn3", "space_group": "P-4c2", "share_of_atoms": 0.208, "formation_energy_eV_per_atom": -0.151, "structure_is_from": "the Materials Project"}, {"formula": "Ru", "share_of_atoms": 0.042}], "energy_above_that_mixture_meV_per_atom": -14}, "notes_on_the_results": {"notes": ["The formation energy is relative to hcp Sc (ferromagnetic in r²SCAN, unlike the real metal; the moments lower it by about 40 meV per atom), hcp Ru and grey Sn.", "The relaxed crystal is itself among the listed phases, one from Alexandria.", "No lower state came from starting with parallel spins."]}, "run_times": {"relaxation_and_ground_state": ["The learned potential PET-MAD, first guess at the structure, which DFT may not use (8 atoms): 10 s on 4 vCPUs (AMD EPYC).", "r²SCAN single point, 5 runs (8 atoms): from 7 s (243 k-points, spin-polarised, light settings) to 14 s (800 k-points) on 4 vCPUs, summing to 53 s.", "r²SCAN relaxation, 2 runs (8 atoms): 12 s (800 k-points, 3 steps) and 15 s (256 k-points, 5 steps) on 4 vCPUs.", "r²SCAN single point with band energies (8 atoms, 400 k-points, bands at 172 k-points): 63 s on 4 vCPUs (AMD EPYC 7R43).", "r²SCAN single point with density of states (8 atoms, 147 k-points, 1,176-point k-mesh for the density of states): 8 s on 4 vCPUs (Intel Xeon 6975P-C).", "r²SCAN+SOC single point with density of states (8 atoms, 147 k-points, 1,176-point k-mesh for the density of states): 18 s on 4 vCPUs (AMD EPYC 9R45).", "Together these used 12 vCPU-minutes."]}}